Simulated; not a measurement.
{"formula": "Mg2ZrAg", "space_group": "P4/mmm", "property": "plasma frequency and Fermi velocity", "method": {"name": "r²SCAN", "program": "The DFT code and BoltzTraP2 26.3.1", "known_error": "In our tests on 28 metals, its plasma frequencies missed the measured ones by 13% in the median and were mostly too high, most of all in the magnets Fe and FeSn, at 1.7 and 2.6 times the measured."}, "notes": ["BoltzTraP2 interpolated the bands from 1976 irreducible k-points. The sums over the Fermi surface are at 300 K, without spin–orbit coupling, averaged over magnetic domains. The plasma frequency is Drude's, unscreened. All electrons are taken to have one mean free path λ, which isn't calculated. Correlations that make electrons heavier are left out.", "These are the figures of the magnetic order that is given, and can change much with that order.", "The remaining notes are on the crystal's structure and ground state.", "r²SCAN can give a metal moments that are too large, or that the real one lacks, and can choose the wrong order."], "caution": "The crystal's structure or ground state is in some doubt; see the notes after the results.", "values": {"plasma_frequency_eV": 3.98, "rms_fermi_velocity_1e5_m_per_s": 5.23, "resistivity_times_mean_free_path_1e-16_ohm_m2": 17.4, "lowest_plasma_frequency_eV": 3.36, "highest_plasma_frequency_eV": 4.25, "resistivity_times_mean_free_path_along_best_axis_1e-16_ohm_m2": 15.5, "resistivity_times_mean_free_path_along_worst_axis_1e-16_ohm_m2": 22.9}, "structure": {"cell": {"a": 3.103, "c": 8.431}, "sites": [["Mg", "2g", 0, 0, 0.2792], ["Zr", "1c", 0.5, 0.5, 0], ["Ag", "1d", 0.5, 0.5, 0.5]], "relaxed_in": "r²SCAN", "starting_structure": "a calculated one from the Alexandria database"}, "ground_state": {"method": "r²SCAN", "program": "dft", "energy_above_hull_meV_per_atom": 51, "magnetic_order": "antiferromagnetic", "kind_of_order_is_decided_in_this_method": false}, "notes_on_the_results": {"notes": ["The plasma frequency is 4.25 eV in the ab plane and 3.36 along c, with a root mean square of 3.98. On their own k-mesh, these sums have 0.45 states per eV and atom at the Fermi level.", "The resistivity times λ is 15.5 × 10⁻¹⁶ Ω m² in the ab plane and 22.9 along c, with a harmonic mean of 17.4.", "The remaining notes are on the crystal's structure and ground state.", "The magnetic order is undecided, since the lowest states are too close to rank with confidence.", "In its magnetic order, a distortion shifts atoms by up to 0.03 Å, which is averaged out in the structure that is given."]}, "run_times": {"this_property": ["r²SCAN single point with band energies, 13 runs (16 atoms, 768 k-points, spin-polarised): from 79 s (bands at 320 k-points) to 2.0 min (bands at 52 k-points) on 16 vCPUs, summing to 20 min.", "BoltzTraP2, band interpolation and Boltzmann transport, 5 runs (16 atoms): from 6 s (18 bands, 52 irreducible k-points) to 34 s (20 bands, 1,976 irreducible k-points) on 4 vCPUs (AMD EPYC), summing to 65 s.", "Together these used 5.5 vCPU-hours."]}}